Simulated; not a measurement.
{"formula": "Cs3NaPb4", "space_group": "Cmcm", "property": "surface energy and band edges", "of": {"face": "(0 1 0)", "termination": "Cs, with 2 Pb at 1.15 Å beneath it as cut"}, "method": {"name": "r²SCAN on a slab, with HSE06 for the band edges that are marked so", "program": "dft", "known_error": "In our tests on ten faces, ionisation energies were on average 0.4 eV off in HSE06 and 0.8 in r²SCAN, and up to 1.1 and 1.7 too low (MgO), and seven faces' affinities 0.3 and 0.4 eV off on average, and up to 0.9 and 1.2; the surface energy is untested."}, "notes": ["The band edges are the crystal's own, and leave out the face's states in the gap.", "The slab is bare and stoichiometric. A learned potential (PET-OMat) chose its cut and starting positions, from which r²SCAN relaxed it, with its middle held. A reconstruction may have been missed."], "caution": "Some of these results are doubtful; see the notes after them.", "structure": {"cell": {"a": 7.416, "b": 17.507, "c": 11.175}, "sites": [["Cs", "4c", 0, 0.2373, 0.25], ["Cs", "8f", 0, 0.3885, 0.5548], ["Na", "4a", 0, 0, 0], ["Pb", "8f", 0, 0.1715, 0.6137], ["Pb", "8g", 0.2179, 0.9528, 0.25]], "relaxed_in": "r²SCAN", "starting_structure": "a measured one from the Crystallography Open Database", "slab": {"atoms": 48, "thickness_A": 26.3, "surface_cell": {"a": 7.42, "b": 11.18, "gamma": 90.0}}}, "values": {"surface_energy_J_per_m2": 0.25, "ionisation_energy_eV": 2.3, "electron_affinity_eV": 1.53, "ionisation_energy_hse06_eV": 2.39, "electron_affinity_hse06_eV": 1.5, "gap_at_face_eV": 0.39, "empty_surface_states_below_conduction_bottom_eV": 0.38, "tensile_surface_stress_averaged_over_directions_N_per_m": -0.3, "outer_atoms_move_out_from_slab_middle_A": {"Cs": -1.34}}, "ground_state": {"method": "r²SCAN", "program": "dft", "energy_above_hull_meV_per_atom": 0, "magnetic_order": "none"}, "notes_on_the_results": {"notes": ["Relaxing moves Cs atoms by up to 1.3 Å, so the values are of a face that has rearranged, and may no longer end as it was cut.", "The final run, on a finer mesh than the relaxation's, leaves forces of up to 0.14 eV/Å, so the moves are rough.", "The cut breaks 19.3 Cs–Pb (3.86 to 4.31 Å) bonds per nm², besides 4.8 Cs–Cs (4.31 Å) contacts, for the two new faces together.", "The values leave out spin–orbit coupling, which takes the crystal's gap from 0.77 to 0.71 eV, and can move both band edges.", "Another cut of this face gives 0.19 J/m².", "The remaining notes are on the crystal's structure and ground state.", "Spin–orbit coupling narrows the gap in r²SCAN little, if at all. In our tests on such compounds of Pb, Bi or Po, that gap was typically 20 to 30% narrower than HSE06's, which may itself be too wide."]}, "run_times": {"this_property": ["The learned potential PET-OMat, first guess at the structure, which DFT may not use (16 atoms): 13 s on 4 vCPUs (AMD EPYC).", "The learned potential PET-OMat, screening and relaxations of candidate slabs, 3 runs (at most 128 atoms): from 67 s (1 face) to 7.8 min (12 faces) on 16 vCPUs, summing to 11 min.", "r²SCAN single point, 11 runs: from 18 s (32 atoms, 12 k-points, cell with vacuum) to 4.0 min (48 atoms, 32 k-points, cell with vacuum) on 16 vCPUs, summing to 9.3 min.", "r²SCAN single point, 6 runs: from 25 s (16 atoms, 48 k-points) to 42 s (32 atoms, 6 k-points, cell with vacuum) on 4 vCPUs (AMD EPYC), summing to 3.5 min.", "r²SCAN relaxation in a fixed cell, 7 runs (cell with vacuum): from 26 s (48 atoms, 6 k-points, 2 steps) to 2.2 min (64 atoms, 4 k-points, 9 steps) on 16 vCPUs (AMD EPYC), summing to 5.7 min.", "r²SCAN single point with band energies, 3 runs (48 atoms, cell with vacuum): from 59 s (12 k-points, bands at 14 k-points) to 63 s (9 k-points, bands at 12 k-points) on 16 vCPUs (AMD EPYC), summing to 3.0 min.", "r²SCAN single point with band energies, 2 runs (16 atoms, bands at 1 k-point): 23 s (36 k-points) and 28 s (32 k-points) on 4 vCPUs (AMD EPYC).", "HSE06 single point with band energies (16 atoms, 18 k-points, bands at 5 k-points): 28 s on 32 vCPUs (AMD EPYC).", "HSE06 single point, 3 runs (32 atoms, cell with vacuum): from 79 s to 1.7 min (both of those: 6 k-points) on 16 vCPUs, summing to 4.5 min.", "Together these used 9.4 vCPU-hours.", "These runs were for 5 cuts of its faces together."]}}